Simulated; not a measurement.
{"formula": "W2Be17", "space_group": "R-3m", "property": "orbital make-up of the electronic states", "method": {"name": "r²SCAN, with Löwdin's projections of the states", "program": "our DFT code", "known_error": "In our tests on 61 crystals, our DFT code and VASP agreed within 0.05 eV on a centre and 1 point on a share nine times in ten, but another choice of orbitals often changes a share by 10 to 60% of itself, and typically moves a centre by 0.1 eV, or by 0.3 for an early metal's d and 0.7 for a metal's p."}, "notes": ["Our DFT code projects the states on free atoms' orbitals, made orthogonal by Löwdin's method, and our own script averages over energy, so counts and shares are approximate.", "A shell's centre is the mean energy of the middle 80% of its filled states, over all its element's atoms, and its marks are the means around their 10% and 90% points. Its count includes its share of the bonds, so a formally empty shell has one too.", "Energies are from the Fermi level, and states are counted down to −17 eV. A shell may have gaps between its marks, so its centre is a mean and needn't be a level. Weight in a distant band can pull a mark far out, and the centre too.", "Densities of states are of both spins, and are converged to about 5%, except beside narrow peaks and in dips. Those at the Fermi level are averaged over about 0.1 eV, so beside a steep edge they take in its tail.", "These states are calculated without spin–orbit coupling, which would split W 5d."], "caution": "Some of these results are doubtful; see the notes after them.", "structure": {"cell": {"a": 7.272, "c": 10.536}, "sites": [["W", "6c", 0, 0, 0.3405], ["Be", "6c", 0, 0, 0.1006], ["Be", "9d", 0.5, 0, 0.5], ["Be", "18f", 0.3013, 0, 0], ["Be", "18h", 0.163, 0.837, 0.487]], "relaxed_in": "r²SCAN", "starting_structure": "a calculated one from the Alexandria database"}, "values": {"filled_shells": {"W 5d": {"electrons_per_atom": 4.9, "centre_eV": -2.78, "lower_mark_eV": -5.7, "upper_mark_eV": -0.6}}, "states_at_the_fermi_level_per_eV_per_atom": 0.27, "mean_states_per_eV_per_atom_in_ranges_from_the_fermi_level": {"−1.5 to 0 eV": 0.19, "−0.3 to 0 eV": 0.18, "0 to 0.3 eV": 0.24, "0 to 1.5 eV": 0.2}, "shares_at_the_fermi_level_percent": {"W 5d": 57, "the rest": 43}, "states_at_the_fermi_level_per_eV_per_atom_of_its_element": {"W 5d": 1.47}}, "ground_state": {"method": "r²SCAN", "program": "our DFT code", "energy_above_hull_meV_per_atom": 26, "magnetic_order": "none"}, "notes_on_the_results": {"notes": ["Within 1.5 eV of the Fermi level the density of states, per eV and atom and averaged over about 0.1 eV, is highest (0.31) at +0.70 eV. It stays above half of that from −0.18 to +0.97 eV. Within 1.5 eV of the Fermi level it is lowest (0.11) at +1.30 eV.", "The rest of the states lies in shells that aren't named, such as most elements' outer s, or in no orbital, as between the atoms. At the Fermi level it is so large that the named shells are a poor description. Most metals' empty p shells aren't projected on, so their neighbours' counts and shares take in part of that weight."]}, "run_times": {"this_property": ["Our DFT code, r²SCAN single point with density of states (19 atoms, 7×7×7 k-mesh, 12×12×12 k-mesh for the density of states): 11 s on 16 vCPUs (Intel Xeon)."]}}